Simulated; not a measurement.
{"formula": "Y2Sc3", "space_group": "R-3m", "property": "orbital make-up of the electronic states", "method": {"name": "r²SCAN, with Löwdin's projections of the states", "program": "our DFT code", "known_error": "In our tests on 61 crystals, our DFT code and VASP agreed within 0.05 eV on a centre and 1 point on a share nine times in ten, but another choice of orbitals often changes a share by 10 to 60% of itself, and typically moves a centre by 0.1 eV, or by 0.3 for an early metal's d and 0.7 for a metal's p."}, "notes": ["Our DFT code projects the states on free atoms' orbitals, made orthogonal by Löwdin's method, and our own script averages over energy, so counts and shares are approximate.", "The remaining notes are on the crystal's structure and ground state.", "r²SCAN can give a metal moments that are too large, or that the real one lacks, and can choose the wrong order."], "caution": "Some of these results are doubtful; see the notes after them.", "structure": {"cell": {"a": 3.432, "c": 42.138}, "sites": [["Y", "6c", 0, 0, 0.2028], ["Sc", "3a", 0, 0, 0], ["Sc", "6c", 0, 0, 0.3966]], "relaxed_in": "r²SCAN", "starting_structure": "a calculated one from the Alexandria database"}, "values": {"filled_shells": null, "shares_at_the_fermi_level_percent": null}, "ground_state": {"method": "r²SCAN", "program": "our DFT code", "energy_above_hull_meV_per_atom": 97, "magnetic_order": "ferromagnetic"}, "notes_on_the_results": {"notes": ["A run for this analysis departs from the ground state's: a moment differs by 0.33 μB. So one of the two isn't converged, or they are in different states. For that reason its figures, which follow, don't count as the crystal's values. Filled states per atom, of the shells that this analysis covers, with their centre, and in brackets their mean energies around the 10% and the 90% mark: Y 4d, 2.2 electrons at −0.95 eV (−2.03 to −0.17); Sc 3d, 1.8 electrons at −0.83 eV (−1.94 to −0.16). Energies are from the Fermi level, and states are counted down to −17 eV. A shell may have gaps between its marks, and a little weight in a distant band can pull either one far out. The d shells of Y and Sc are wide enough to take in part of their neighbours' states, so their counts can be too high.", "A run for this analysis departs from the ground state's: a moment differs by 0.33 μB. So one of the two isn't converged, or they are in different states. For that reason its figures, which follow, don't count as the crystal's values. States at the Fermi level, per eV and per atom of each element: Y 4d 0.962 and Sc 3d 0.855. So the states there are 36% Y 4d, 49% Sc 3d and 15% in other orbitals. The d shells of Y and Sc are wide enough to take in part of their neighbours' states, so their shares can be too high. All the states, of both spins, per eV and atom: 1.054 at the Fermi level. Below it they average 1.369 over 0.3 eV and 1.210 over 1.5 eV, and above it 1.443 and 1.693. Within 1.5 eV of the Fermi level, and averaged over about 0.1 eV, that density is highest (2.08) at +1.25 eV. It is lowest (0.87) at the lower end of that range."]}, "run_times": {"this_property": ["Our DFT code, r²SCAN single point with density of states, 4 runs (5 atoms, 22×22×22 k-mesh for the density of states, spin-polarised): from 3.2 min (12×12×12 k-mesh) to 9.1 min (18×18×18 k-mesh) on 16 vCPUs (Intel Xeon), summing to 20 min."]}}